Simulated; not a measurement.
{"formula": "BaScPd", "space_group": "P4/nmm", "property": "relaxed structure and formation energy", "method": {"name": "r²SCAN", "program": "dft", "known_error": "On layered and molecular crystals in our tests, it missed measured formation enthalpies by 0.09 eV per atom on average, and without dispersion forces made volumes 4% too large. Its competing phases and elements may have used any of our builds. Put on one zero, their energies agreed within 0.13 meV per atom in nine of ten, but about one magnetic run in fifty ended in another state."}, "notes": ["DFT took every step of the relaxation. No distortion of lower symmetry was looked for, except any that an order of spins or orbitals brings, so the crystal may be unstable against one.", "In our tests the cohesive energies of 22 transition metals missed by 0.4 eV per atom on average, and a compound carries its elements' errors in proportion.", "The states at the Fermi level are averaged over about 0.1 eV."], "caution": "Some of these results are doubtful; see the notes after them.", "structure": {"origin_choice": 2, "cell": {"a": 4.504, "c": 9.845}, "sites": [["Ba", "2c", 0.25, 0.25, 0.3183], ["Sc", "2a", 0.75, 0.25, 0], ["Pd", "2c", 0.25, 0.25, 0.8441]], "relaxed_in": "r²SCAN", "before_relaxation": {"source": "a calculated one from the Alexandria database", "space_group": "P4/nmm", "origin_choice": 2, "cell": {"a": 4.543, "c": 9.516}, "sites": [["Ba", "2c", 0.25, 0.25, 0.3248], ["Sc", "2a", 0.75, 0.25, 0], ["Pd", "2c", 0.25, 0.25, 0.8377]]}}, "values": {"formation_energy_eV_per_atom": -0.5, "cohesive_energy_eV_per_atom": 3.89, "band_gap_eV": 0.0, "states_at_fermi_level_per_eV_per_atom": 0.68, "unenhanced_sommerfeld_coefficient_mJ_per_K2_per_mol_of_atoms": 1.6, "density_g_per_cm3": 4.8, "volume_Å3_per_atom": 33.29, "magnetic_order": "antiferromagnetic", "kind_of_order_is_decided_in_this_method": true, "net_moment_μB_per_formula_unit": 0.0, "dimensions_of_bonding": 2, "is_polar": false, "nearest_neighbours_Å": {"Sc–Pd": 2.73, "Ba–Pd": 3.56}, "neighbours": {"Ba": "4 Pd at 3.56 Å, 4 Sc at 3.86 Å and 4 Ba at 4.50 Å", "Sc": "4 Pd at 2.73 Å, 4 Sc at 3.18 Å and 4 Ba at 3.86 Å [distorted cuboctahedron]", "Pd": "4 Sc at 2.73 Å and 4 Ba at 3.56 Å"}, "energy_above_hull_meV_per_atom": null}, "notes_on_the_results": {"notes": ["The energy above the hull has no value, since the competing phases weren't searched for spins that no one atom holds, which could lower them too. Nor were the elements, so the formation energy may be too low.", "The strongest bonds, judged by their lengths, form layers, and the shortest contact between those is Ba–Ba at 4.79 Å.", "Started from a learned potential's guess instead, DFT relaxes the crystal into another form, which isn't clearly lower.", "The formation energy is relative to bcc Ba, hcp Sc (ferromagnetic in r²SCAN, unlike the real metal; the moments lower that metal by about 40 meV per Sc atom) and fcc Pd (ferromagnetic in r²SCAN, unlike the real metal; the moments lower that metal by about 10 meV per Pd atom).", "The spin density's absolute value adds up to 0.35 μB per formula unit, and the moments within atomic spheres, without their signs, to 0.02. Before it's relaxed, this state lies 1.2 meV per atom below the one without spin, and 1.3 on a finer k-mesh. Another pattern of the spins is too close in energy to rank, so the pattern is in doubt, and with it the bands near the Fermi level. DFT often gives a metal weak moments that the real one lacks, so this one's may not be real."]}, "run_times": {"relaxation_and_ground_state": ["The learned potential PET-MAD, first guess at the structure, which DFT may not use (6 atoms): 12 s on 4 vCPUs (AMD EPYC).", "r²SCAN single point, 25 runs: from 8 s (6 atoms, 192 k-points, light settings) to 90 s (12 atoms, 98 k-points, spin-polarised, light settings) on 4 vCPUs (Intel Xeon), summing to 13 min.", "r²SCAN single point, 3 runs (12 atoms, spin-polarised, light settings): from 12 s (100 k-points) to 23 s (96 k-points) on 16 vCPUs (Intel Xeon), summing to 52 s.", "r²SCAN relaxation (6 atoms, 216 k-points, spin-polarised, 7 steps): 20 s on 16 vCPUs (Intel Xeon).", "r²SCAN relaxation, 2 runs (6 atoms): 15 s (72 k-points, 4 steps) and 23 s (192 k-points, 5 steps) on 4 vCPUs (Intel Xeon).", "r²SCAN single point, 22 runs: from 6 s (6 atoms, 128 k-points, light settings) to 5.7 min (6 atoms, 1,152 k-points, spin-polarised) on 4 vCPUs (Intel Xeon), summing to 25 min.", "r²SCAN relaxation (6 atoms, 512 k-points, spin-polarised, 5 steps): 2.1 min on 4 vCPUs (Intel Xeon).", "r²SCAN single point with band energies (6 atoms, 512 k-points, bands at 115 k-points, spin-polarised): 2.5 min on 4 vCPUs (Intel Xeon).", "Together these used 3.2 vCPU-hours."]}}